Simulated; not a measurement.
{"formula": "CuInTe2", "space_group": "I-42d", "property": "relaxed structure and ground state", "method": {"name": "r²SCAN+D3", "program": "dft", "in_general": "The crystal is relaxed with density functional theory in a plane-wave PAW code, using r²SCAN+D3, with spin. That is r²SCAN, a meta-GGA functional, with the D3(BJ) correction for dispersion forces. DFT starts from a learned potential's guess (PET-MAD or PET-OMat) where that lies near the starting structure, and from the starting structure too where the guess goes far. A few collinear magnetic orders are tried wherever a moment survives, and the relaxation keeps the starting symmetry unless such an order lowers it. All this is at 0 K, for perfectly ordered crystals, without zero-point energy, spin–orbit coupling or a Hubbard U. D3 adds an attraction between pairs of atoms, whose strength goes by their elements and their numbers of neighbours. It is used with Becke–Johnson damping and without its three-body term. D4 has one, but its pair terms differ too, since they depend on charges and have other fitted numbers. In the binding between layers, chains or molecules, that difference outweighed the triples in about half of 38 crystals that we compared. For some elements the pairs' strength can change abruptly with the number of neighbours, which put steps of up to 75 meV per atom in the energies of their measured crystals as we scaled the cells. Such steps turned up with Cr, Mn, Fe, Co, Ni, Ge, Mo, Tc, Ru, Pd, In, Sn, W, Re, Tl and Pb, though seldom with some of them.", "caveats": ["Spin–orbit coupling, which is left out, may narrow or close this gap. In our tests on 257 tellurides, pooled over methods from PBE and r²SCAN to hybrids and G₀W₀, it took 0.2 eV off the gap in the median, and up to 0.6."]}, "notes": ["The dispersion term of r²SCAN+D3 can change abruptly with an atom's number of neighbours. As we scaled measured crystals' cells, this put steps of up to 5 meV per atom in the energies of some with In. We didn't check this crystal or its elements' references for such a step. One could make its cell and energy wrong."], "structure": {"cell": {"a": 6.196, "c": 12.41}, "sites": [["Cu", "4a", 0, 0, 0], ["In", "4b", 0, 0, 0.5], ["Te", "8d", 0.2159, 0.25, 0.125]], "relaxed_in": "r²SCAN+D3", "starting_structure": "a measured one from the Crystallography Open Database", "before_relaxation": {"space_group": "I-42d", "cell": {"a": 6.167, "c": 12.34}, "sites": [["Cu", "4a", 0, 0, 0], ["In", "4b", 0, 0, 0.5], ["Te", "8d", 0.225, 0.25, 0.125]]}}, "values": {"volume_Å3_per_atom": 29.78, "density_g_per_cm3": 6.04, "formation_energy_eV_per_atom": -0.329, "band_gap_eV": 0.49, "least_direct_gap_eV": 0.49, "magnetic_order": "none"}, "measured": ["Measured at an unlisted temperature: a = 6.167 Å and c = 12.340 Å (Hahn et al., Zeitschrift für anorganische und allgemeine Chemie 271, 153, 1953; COD 1542207). The relaxed volume is 1.5% larger. In the measured cell, the relaxed fractional coordinates put every atom within 0.06 Å of its measured place."], "notes_on_the_results": {"notes": ["Relaxed CuInTe₂: space group I-42d, 8 atoms in the primitive cell, 29.78 Å³ per atom, 6.04 g/cm³", "Neighbours: Cu has 4 Te at 2.57 Å [CuTe₄ tetrahedron]. In has 4 Te at 2.81 Å [InTe₄ tetrahedron]. Te has 2 Cu at 2.57 Å and 2 In at 2.81 Å.", "Formation energy: −0.329 eV per atom, from fcc Cu (space group Fm-3m), fcc In (space group Fm-3m, not its usual form) and trigonal Te (space group P3_121).", "Magnetism: no moments survive from a start with parallel spins.", "Band gap (r²SCAN+D3): 0.49 eV, direct, at Γ. Spin–orbit coupling, which is left out, may narrow or close this gap. In our tests on 257 tellurides, pooled over methods from PBE and r²SCAN to hybrids and G₀W₀, it took 0.2 eV off the gap in the median, and up to 0.6."]}, "run_times": {"this_calculation": ["r²SCAN+D3 single point, 3 runs (8 atoms): from 12 s (144 k-points) to 29 s (36 k-points, spin-polarised) on 4 vCPUs (Intel Xeon), summing to 61 s.", "r²SCAN+D3 relaxation (8 atoms, 75 k-points, 4 steps): 45 s on 4 vCPUs (Intel Xeon).", "r²SCAN+D3 single point with band energies, 2 runs (8 atoms, 5×5×5 k-mesh): 12 s (bands at 3 k-points) and 34 s (bands at 61 k-points) on 4 vCPUs (Intel Xeon).", "s-dftd3, D3 dispersion energies at several volumes (8 atoms): 1 s on 4 vCPUs (AMD EPYC).", "Together these used 10 vCPU-minutes."]}}